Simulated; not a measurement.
{"formula": "Cu4Au3Ge", "space_group": "P4/mmm", "property": "Bader charges", "method": {"name": "r²SCAN, with Bader's analysis of the density", "program": "our DFT code", "known_error": "In our tests on over 100 crystals, our DFT code's and VASP's mean charges of an element differed by 0.01 e in the median, and by about 0.3 e at most, in perchlorates, where our DFT code's match a calculation with all the electrons."}, "notes": ["Sites are numbered by element in the order of the structure's list, and are given only where an element's atoms differ by 0.05 e or more.", "A Bader charge is not an oxidation state: in a salt it's usually smaller, and in an alloy it also counts how the atoms share the space.", "Our own script averages the atoms' charges, and gives any maximum of the density on a bond between two like atoms of a non-metal or metalloid to those atoms.", "Electrons between the atoms, as in an electride, count as an atom's unless the density has a maximum there.", "The values leave out spin–orbit coupling."], "values": {"mean_charges_e": {"Cu": 0.29, "Au": -0.42, "Ge": 0.11}, "charges_of_unlike_sites_e": {"Cu1": 0.37, "Cu2": 0.2, "Au1": -0.38, "Au2": -0.44}, "mean_basin_volumes_Å3": {"Cu": 11.2, "Au": 18.5, "Ge": 15.0}}, "structure": {"cell": {"a": 3.202, "c": 11.239}, "sites": [["Cu", "2g", 0, 0, 0.1274], ["Cu", "2g", 0, 0, 0.3841], ["Au", "1c", 0.5, 0.5, 0], ["Au", "2h", 0.5, 0.5, 0.2539], ["Ge", "1d", 0.5, 0.5, 0.5]], "relaxed_in": "r²SCAN", "starting_structure": "a calculated one from the Alexandria database"}, "ground_state": {"method": "r²SCAN", "program": "our DFT code", "energy_above_hull_meV_per_atom": 57, "magnetic_order": "none"}, "run_times": {"this_property": ["Our DFT code, r²SCAN single point with Bader charges (8 atoms, 726 k-points): 18 s on 4 vCPUs (AMD EPYC)."]}}